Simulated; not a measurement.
{"formula": "Tl3YCl6", "space_group": "C2", "property": "Bader charges", "method": {"name": "r²SCAN+rVV10, with Bader's analysis of the density", "program": "our DFT code", "known_error": "In our tests on over 100 crystals, our DFT code's and VASP's mean charges of an element differed by 0.01 e in the median, and by about 0.3 e at most, in perchlorates, where our DFT code's match a calculation with all the electrons."}, "notes": ["A Bader charge is not an oxidation state: in a salt it's usually smaller, and in an alloy it also counts how the atoms share the space.", "Our own script averages the atoms' charges, and gives any maximum of the density on a bond between two like atoms of a non-metal or metalloid to those atoms.", "The values leave out spin–orbit coupling.", "The remaining notes are on the crystal's structure and ground state.", "The gap of a halide in r²SCAN+rVV10 is typically 25 to 35% too narrow, by our tests.", "With spin–orbit coupling a gap in r²SCAN+rVV10 is usually too narrow, so it needn't be nearer the real one than the gap without."], "values": {"mean_charges_e": {"Tl": 0.75, "Y": 2.17, "Cl": -0.74}, "mean_basin_volumes_Å3": {"Tl": 32.1, "Y": 13.9, "Cl": 33.4}}, "structure": {"cell": {"a": 8.075, "b": 12.682, "c": 7.19, "beta": 109.36}, "sites": [["Tl", "2a", 0, 0, 0], ["Tl", "2a", 0, 0.3069, 0], ["Tl", "2b", 0, 0.8402, 0.5], ["Y", "2a", 0, 0.6482, 0], ["Cl", "4c", 0.1829, 0.6514, 0.7558], ["Cl", "4c", 0.2087, 0.7981, 0.21], ["Cl", "4c", 0.2107, 0.5015, 0.2124]], "relaxed_in": "r²SCAN+rVV10", "starting_structure": "a calculated one, made by putting other elements into a structure from the Materials Project or the Crystallography Open Database and relaxing it with the learned potential PET-OMat"}, "ground_state": {"method": "r²SCAN+rVV10", "program": "our DFT code", "energy_above_hull_meV_per_atom": 76, "magnetic_order": "none"}, "notes_on_the_results": {"notes": ["The basins leave out 11% of the cell, where the density is under 0.001 electrons per bohr³.", "The remaining notes are on the crystal's structure and ground state.", "Another structure of this formula, one built by analogy with a form of K₃YCl₆, in space group P2_1/c, lies 61 meV per atom below the crystal."]}, "run_times": {"this_property": ["Our DFT code, r²SCAN+rVV10 single point with Bader charges (10 atoms, 120 k-points): 16 s on 16 vCPUs (Intel Xeon)."]}}